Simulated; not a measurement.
{"formula": "CuScSnS3", "space_group": "Cmcm", "property": "refractive index and optical absorption", "method": {"name": "r²SCAN by independent particles, moved to HSE06's gap, without excitons, local fields, phonons or spin–orbit coupling", "program": "dft", "known_error": "In our tests on 54 crystals with direct gaps over 1.2 eV, it missed the refractive index measured below the gap by 3% on average, while Abbe numbers were about a quarter too high, and absorption near the edge was often only half the measured."}, "notes": ["The onsets share the error of HSE06's gap. In our tests on 80 compounds of Cu or Ag, HSE06 missed the measured gap by 0.35 eV on average, and was usually too narrow.", "The remaining notes are on the crystal's structure and ground state.", "r²SCAN puts Cu's and Ag's filled d levels too high, so such a compound's gap is typically 0.6 to 1.1 eV too narrow, and can close."], "values": {"refractive_index_at_long_wavelengths": 3.17, "electronic_permittivity": 10.1, "refractive_index_at_589_nm": 3.66, "refractive_index_at_589_nm_by_polarisation": {"along a": 3.72, "along b": 3.61, "along c": 3.64}, "birefringence_at_long_wavelengths": 0.083, "birefringence_at_589_nm": 0.102, "abbe_number": null, "onset_of_direct_absorption_at_1_per_μm_eV": 2.34, "onset_above_band_gap_eV": 0.77, "onset_of_direct_absorption_at_10_per_μm_eV": 2.82, "direct_absorption_at_589_nm_per_μm": 0, "efficiency_of_an_ideal_solar_cell_0.5_μm_thick_by_direct_absorption_percent": 9.5}, "structure": {"cell": {"a": 3.771, "b": 12.727, "c": 9.72}, "sites": [["Cu", "4c", 0, 0.4692, 0.25], ["Sc", "4a", 0, 0, 0], ["Sn", "4c", 0, 0.7513, 0.25], ["S", "4c", 0, 0.0772, 0.25], ["S", "8f", 0, 0.3651, 0.0594]], "relaxed_in": "r²SCAN", "starting_structure": "a calculated one from the Open Quantum Materials Database"}, "ground_state": {"method": "r²SCAN", "program": "dft", "energy_above_hull_meV_per_atom": 55, "magnetic_order": "none"}, "notes_on_the_results": {"notes": ["Every transition is moved up by 0.67 eV, which makes the least direct gap 2.18 eV, as in HSE06. The band gap in HSE06 is 1.57 eV, and without phonons nothing is absorbed between the two.", "The transition across r²SCAN's least direct gap, at Γ, is weak: its Kane energy 2|p|²/m is 0.05 eV, as a mean over polarisations (0.00 along a, 0.14 along b and 0.00 along c). The first transition at that point whose mean Kane energy is 1 eV or more lies 0.60 eV higher.", "Some polarisation reaches 1 per μm at 2.31 eV, and at 2.48 eV all of them do, a spread of 0.17 eV. By axis, it is first reached at 2.31 eV along a, 2.48 eV along b and 2.33 eV along c.", "Up to 9 eV, the mean ε₂, smoothed by 0.1 eV, has a peak of 19 at 3.8 eV.", "The mean index rises by 0.5855 from 656 to 486 nm, for an Abbe number of 4.5, which doesn't count, since the crystal absorbs at or near those wavelengths.", "Sunlight (AM1.5G) offers 26.5 mA/cm² above the band gap of 1.57 eV, of which a film 500 nm thick on a mirror, with no reflection at its front, absorbs 8.3 by direct transitions. With only the radiative loss of a perfect absorber with that gap, a film's efficiency would be 9.5%. With so indirect a gap a real film also absorbs with a phonon's help, as silicon does, and could be far more efficient."]}, "run_times": {"this_property": ["HSE06 single point (12 atoms, 96 k-points): 19 s on 16 vCPUs (AMD EPYC).", "r²SCAN single point with independent-particle optics (12 atoms, 80 k-points, 40-point k-mesh for the optics, 118 bands, k·p interpolation between the k-points): 49 s on 4 vCPUs (AMD EPYC).", "r²SCAN single point with independent-particle optics (12 atoms, 80 k-points, 1 k-point for the optics, 30 empty bands): 17 s on 4 vCPUs (AMD EPYC).", "Together these used 9.5 vCPU-minutes."]}}